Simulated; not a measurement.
{"formula": "Ba2AuScO6", "space_group": "R-3m", "property": "elastic stiffness", "method": {"name": "r²SCAN, from the stresses under small strains with the atoms relaxed, at 0 K", "program": "dft", "known_error": "In our tests of r²SCAN on semiconductors and insulators without moments, the bulk modulus was typically 6% from the measured one (167 crystals), and the shear modulus 4%, mostly too high (57)."}, "notes": ["The values leave out spin–orbit coupling.", "The remaining notes are on the crystal's structure and ground state.", "In our tests on compounds of Rh, Ir, Pd, Pt or Au with oxygen or a halogen, the gap in r²SCAN was typically 30 to 50% narrower than HSE06's, which may itself be too wide."], "caution": "Some of these results are doubtful; see the notes after them.", "structure": {"cell": {"a": 5.856, "c": 29.203}, "sites": [["Ba", "6c", 0, 0, 0.1302], ["Ba", "6c", 0, 0, 0.2852], ["Au", "3a", 0, 0, 0], ["Au", "3b", 0, 0, 0.5], ["Sc", "6c", 0, 0, 0.4065], ["O", "18h", 0.1554, 0.8446, 0.4573], ["O", "18h", 0.161, 0.839, 0.0388]], "relaxed_in": "r²SCAN", "starting_structure": "a calculated one from the Alexandria database"}, "values": {"bulk_modulus_GPa": null, "shear_modulus_GPa": null, "young_modulus_GPa": null, "poisson_ratio": null, "elastically_stable": null, "elastic_constants_GPa": null, "density_g_per_cm3": 7.04}, "ground_state": {"method": "r²SCAN", "program": "dft", "energy_above_hull_meV_per_atom": 21, "magnetic_order": "none"}, "notes_on_the_results": {"notes": ["A strain of about 1% moves atoms by up to 0.29 Å, too far for the stresses to be taken as linear in it, so there are no reliable elastic constants. The crystal is very soft along that motion, or unstable. Atoms of the site O2, counting that element's sites in the structure's order, move furthest, one of them roughly along [1−2−1], under the strain ε₁ = −0.3%, ε₂ = −0.8%, ε₆ = −0.9% (x along a and y in the plane of a and b).", "A linear fit to the stresses all the same gives, in GPa, C₁₁ = 177, C₁₂ = 90.4, C₁₃ = 73.7, C₃₃ = 223, C₄₄ = −5.8, C₁₄ = 17.7 (atoms relaxed under strains of about 1%, x along a and y in the plane of a and b). By those the crystal would be mechanically unstable, but such a fit can't show that it is. These numbers may be far off, and don't count as results."]}, "run_times": {"this_property": ["r²SCAN relaxation in a fixed cell for the elastic constants, 4 runs (20 atoms, 64 k-points): from 18 s to 30 s (both of those: 6 steps) on 16 vCPUs (Intel Xeon), summing to 1.7 min."]}}